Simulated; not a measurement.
{"step": "H in the O vacancy → the vacancy + H on a nearby anion, in a cell of charge +1", "site": "a vacancy of O", "place": "0.3 Å into the rutile SnO₂ from interface 1, rutile SnO₂(101) under amorphous SiO₂", "stack": "amorphous SiO₂ on rutile SnO₂(101)", "series": ["the reactions of one O vacancy (at O227, a vacancy of O) in a stack of amorphous SiO₂ on rutile SnO₂(101), by the reagent"], "model": "The clean cell has 270 atoms and is 12.4 × 11.1 Å in the plane. It repeats 13 Å of rutile SnO₂ and 13 Å of amorphous SiO₂, with no vacuum. The periodic stack has 13 Å of rutile SnO₂(101), at its own lattice, and 13 Å of amorphous SiO₂, with two abrupt interfaces and no hydrogen. The glass was melted and quenched between the crystal's faces, with springs to keep the crystal whole, on the learned potential NEP89, and then annealed on the learned potential PET-MAD, while a restraint kept the layers from polarising along the normal. This one was chosen from 8 that r²SCAN relaxed, by their energies, gaps, built-in fields and odd coordinations. r²SCAN aged it by keeping whichever of 210 local disturbances lowered it, and relaxed its atoms and its period. In r²SCAN its highest filled orbital is a tail state, mostly on one O atom. It is one model of many possible local structures. In HSE06 the clean stack has filled states on O up to 0.5 eV over the crystal's valence edge, which can take a hole from a defect.", "method": "Plane-wave PAW DFT in our DFT code, with waves that fade out about a cutoff of 510 eV and end at 561, the one k-point (¼, ¼, ¼) and 0.01 eV of Gaussian smearing. A model of springs sketched routes for this step, with its possible partners and the sides from which they meet. A learned potential followed those, and proposed 4 routes. The meta-GGA r²SCAN took a single point at each one's top, and relaxed the ends of the lowest 1, with all atoms free in a fixed lattice. It ran a climbing-image nudged elastic band of five inner images on 1 of them. The screened hybrid HSE06 then relaxed that route's ends and band again. The values in the double range-separated hybrid HISS are single points on HSE06's structures. A charge's periodic images are removed by this study's own solution of Komsa and Pasquarello's model for layered dielectrics. A band edge is the bulk's in the same functional, lined up by the potential in its layer. Every functional's start, top and end were solved with a search for lower electronic states. This is one step at one site of one model, and another mechanism can be lower. The energies have no vibrations, tunnelling or temperature.", "known_errors": "Against 10 measured activation energies of H₂'s reaction with dangling bonds and of the H's loss, with zero-point terms, HSE06 was 0.35 eV off on average (16% of their size). That missed our marks, but beat predicting no change between like cases. The others' mean misses were: HISS 0.36 eV (17%), r²SCAN 0.39 eV (18%). At the Si and Ge of a channel, its barriers counted from H₂ in the gas were on average 0.33 eV too low (21%), and its energies to free an H atom 0.48 eV too high (18%). Some of the measured barriers count from H₂ dissolved in the oxide, which could move that first error by 0.1 eV (6%) either way. Those are all in Si, SiGe, SiC or SiO₂, and no other material's, passivant's or step's energy was checked. In 162 cases drawn at random, a wider search from another seed found a top over 0.1 eV lower in r²SCAN for 11, by up to 1.05 eV (65% of its barrier). In 124 cases, VASP's r²SCAN barrier on the same structures differed by 0.01 eV on average (0.9%).", "conventions": "The reaction energy is the end's less the start's. Each is this route's own local minimum, with the reactants or the products side by side, and their lowest form can lie well under it. Atoms keep their numbers in the clean stack, but for added ones and the site's own H, which follow those, and z runs across the layers. Each near atom is given in one periodic image, so a bond may cross the cell's edge. An IAO charge is an atom's charge in our DFT code's intrinsic atomic orbitals. This thin cell's gap is wider than the bulk's, so it can hold a carrier on atoms that it would leave in a thick layer.", "bonds_in_HSE06": {"broken": ["Sn41–H271"], "formed": ["Sn48–O141", "O244–H271"]}, "barrier_eV": {"HSE06": 0.9, "HISS": 1.06, "r²SCAN": 0.92}, "reverse_barrier_eV": {"HSE06": 0.04, "HISS": 0.03, "r²SCAN": 0.03}, "reaction_energy_eV": {"HSE06": 0.87, "HISS": 1.02, "r²SCAN": 0.89}, "agreement_of_the_functionals": {"spread_of_the_barrier": "0.16 eV, or 18% of HSE06's barrier", "all_give_the_reaction_energy_one_sign": true}, "paths": {"HSE06": {"distance_along_it_angstrom": [0.0, 0.63, 1.41, 2.1, 2.61, 3.29, 3.72], "uncorrected_energy_eV": [0.0, 0.1, 0.25, 0.31, 0.32, 0.86, 0.82], "lengths_angstrom": {"Sn41–H271": [1.77, 2.1, 2.86, 3.5, 3.86, 3.83, 3.9], "Sn48–O141": [2.58, 2.41, 2.24, 2.18, 2.15, 2.11, 2.11], "Si162–H271": [2.68, 2.77, 2.73, 2.88, 2.94, 2.44, 2.39], "O244–H271": [2.47, 2.5, 2.17, 1.97, 1.88, 1.18, 1.02]}}, "r²SCAN": {"distance_along_it_angstrom": [0.0, 0.53, 1.25, 1.85, 2.3, 2.96, 3.44], "uncorrected_energy_eV": [0.0, 0.09, 0.29, 0.38, 0.4, 0.89, 0.85], "lengths_angstrom": {"Sn41–H271": [1.85, 2.22, 2.91, 3.48, 3.78, 3.8, 3.83], "Sn48–O141": [2.51, 2.35, 2.23, 2.17, 2.15, 2.12, 2.13], "Si162–H271": [2.73, 2.73, 2.71, 2.83, 2.89, 2.44, 2.39], "O244–H271": [2.51, 2.45, 2.13, 1.95, 1.86, 1.18, 1.02]}}}, "hydrogen's_vibrations_in_r²SCAN": {"moving_atoms_with_all_others_held": ["H271"], "harmonic_modes_per_cm": {"start": [724, 878, 1284], "top": ["494i", 762, 1157], "end": [507, 947, 2610]}, "zero_point_energy_to_add_eV": {"barrier": {"H": -0.06, "D": -0.042}, "reverse_barrier": {"H": -0.133, "D": -0.094}, "reaction_energy": {"H": 0.073, "D": 0.052}}}, "rates": {"about": "Estimates as (kT/h) exp(−barrier/kT), with any zero-point term above, and with no entropy or tunnelling. They are for atoms that already lie as at that end, so the supply of a reactant isn't in them. A barrier under 0.15 eV has none, nor has a path with no top between its ends, or an end that is held or that lies over a dip. The isotope ratio is from the harmonic partition functions of the modes above. An error of 0.1 eV is a factor of 18 at 125 °C, and of 6 at 400 °C.", "forward at 125 °C": {"log10_per_second": {"HSE06": 2.3, "HISS": 0.3, "r²SCAN": 2.0}, "spread_in_decades": 2.0, "rate_over_that_with_D_for_every_moving_H": 1.8}, "forward at 400 °C": {"log10_per_second": {"HSE06": 6.9, "HISS": 5.7, "r²SCAN": 6.7}, "spread_in_decades": 1.2, "rate_over_that_with_D_for_every_moving_H": 1.5}}, "electrons_in_HSE06": {"gap of rutile SnO₂, eV": 2.86, "start": {"iao_charges": {"H271": -0.23, "Si162": 1.78, "Sn44": 1.8, "Sn41": 1.61, "O244": -0.91}, "localised orbitals over the valence edge of rutile SnO₂": [{"eV": 3.81, "spin": "both", "filling": 0.0, "largest_shares": {"Sn44": 0.21, "O141": 0.08, "O122": 0.07, "H271": 0.06}}]}, "top": {"iao_charges": {"H271": 0.22, "Si162": 1.8, "Sn44": 1.16, "Sn41": 1.76, "O244": -0.79}, "localised orbitals over the valence edge of rutile SnO₂": [{"eV": 0.91, "spin": "both", "filling": 1.0, "largest_shares": {"H271": 0.23, "Sn44": 0.22, "O122": 0.12, "O141": 0.12}}, {"eV": 3.93, "spin": "both", "filling": 0.0, "largest_shares": {"Sn41": 0.2, "O93": 0.05, "O204": 0.04, "O199": 0.04}}]}, "end": {"iao_charges": {"H271": 0.34, "Si162": 1.8, "Sn44": 1.05, "Sn41": 1.74, "O244": -0.76}, "localised orbitals over the valence edge of rutile SnO₂": [{"eV": 1.24, "spin": "both", "filling": 1.0, "largest_shares": {"Sn44": 0.3, "H271": 0.17, "O122": 0.12, "O141": 0.12}}, {"eV": 3.87, "spin": "both", "filling": 0.0, "largest_shares": {"Sn41": 0.19, "O93": 0.05, "O204": 0.04, "O199": 0.04}}]}}, "ends_in_HSE06": {"start": [{"atom": "H271", "bonds_angstrom": {"Sn41": 1.767}}, {"atom": "Si162", "bonds_angstrom": {"O220": 1.572, "O244": 1.622, "O269": 1.636, "O258": 1.68}, "bond_angles_degrees": [92.3, 101.1, 101.6, 109.2, 119.4, 134.0]}, {"atom": "Sn44", "bonds_angstrom": {"O115": 1.938, "O141": 1.941, "O107": 1.97, "O122": 1.984}, "bond_angles_degrees": [83.9, 95.5, 101.0, 101.4, 111.1, 154.6]}, {"atom": "Sn41", "bonds_angstrom": {"H271": 1.767, "O199": 2.011, "O130": 2.042, "O119": 2.094, "O93": 2.103, "O204": 2.159}}, {"atom": "O244", "bonds_angstrom": {"Si162": 1.622, "Si169": 1.677}, "bond_angles_degrees": [114.7]}], "end": [{"atom": "H271", "bonds_angstrom": {"O244": 1.02}}, {"atom": "Si162", "bonds_angstrom": {"O220": 1.551, "O269": 1.604, "O258": 1.642, "O244": 1.713}, "bond_angles_degrees": [94.3, 98.6, 104.6, 105.6, 124.5, 131.6]}, {"atom": "Sn44", "bonds_angstrom": {"O115": 2.025, "O107": 2.097, "O122": 2.157, "O141": 2.172}, "bond_angles_degrees": [77.1, 88.7, 89.8, 89.8, 98.2, 175.1]}, {"atom": "Sn41", "bonds_angstrom": {"O130": 1.964, "O199": 1.974, "O93": 2.024, "O119": 2.038, "O204": 2.1}}, {"atom": "O244", "bonds_angstrom": {"H271": 1.02, "Si162": 1.713, "Si169": 1.796}, "bond_angles_degrees": [116.2, 119.5, 123.3]}]}, "near_atoms_in_HSE06_angstrom": {"start": {"H271": [1.24, -0.71, -1.26], "O244": [0.37, -0.43, 1.03], "Sn44": [-0.96, -0.1, -2.07], "Si162": [0.71, -2.02, 1.01], "Si169": [0.99, 0.4, 2.35], "O267": [1.11, 2.47, -0.05], "O141": [-1.68, -1.43, -0.85], "O122": [0.24, 1.39, -2.59], "O253": [2.24, 1.26, 1.87], "O258": [1.08, -3.12, -0.21], "O220": [-0.4, -2.8, 1.8], "O270": [-0.22, 1.08, 3.16], "O269": [2.25, -2.03, 1.58], "O107": [-0.28, -0.95, -3.71], "Sn41": [2.82, -1.25, -1.84], "O213": [1.49, -0.69, 3.48], "O204": [3.87, 0.34, -0.83], "Si167": [-1.79, -2.4, 2.54], "O93": [2.51, -0.16, -3.61], "O199": [3.6, -2.51, -0.48], "O119": [1.96, -2.9, -2.79], "Si159": [2.69, -1.7, 3.14], "Si181": [2.69, -3.66, 0.12], "Sn48": [-2.72, -3.45, -2.05], "O236": [2.82, -4.47, 1.47]}, "top, those over 0.1 Å from the start": {"H271": [0.0, 0.0, 0.0], "Sn44": [-0.89, 0.02, -1.81], "O141": [-2.0, -1.65, -1.02], "O122": [0.28, 1.53, -2.77], "O107": [-0.3, -0.9, -3.6], "Sn41": [3.03, -1.35, -1.93], "O204": [3.79, 0.27, -0.84], "O93": [2.54, -0.19, -3.52]}, "end, those over 0.1 Å from the start": {"H271": [0.1, 0.09, 0.27], "O244": [0.45, -0.38, 1.1], "Sn44": [-0.85, -0.01, -1.82], "Si169": [1.08, 0.5, 2.54], "O141": [-2.02, -1.66, -1.01], "O122": [0.28, 1.54, -2.79], "O253": [2.28, 1.33, 1.94], "O269": [2.22, -1.94, 1.68], "Sn41": [3.0, -1.33, -1.92], "O213": [1.53, -0.63, 3.61], "O204": [3.78, 0.29, -0.84]}}, "run_times": ["r²SCAN relaxation in our DFT code (270 atoms): 78 s on 16 vCPUs (AMD EPYC).", "r²SCAN single point with a search for lower states in our DFT code, 4 runs (270 atoms): 179 to 625 s each on 16 vCPUs (AMD EPYC, Intel Xeon).", "sketches of the reaction's routes from a model of springs: 3 s on 2 vCPUs (AMD EPYC).", "searches for saddles and their ends with a learned potential, and not DFT (270 atoms): 45 s on one shared H100.", "r²SCAN single point in our DFT code, 4 runs (270 atoms): 67 to 93 s each on 16 vCPUs (AMD EPYC, Intel Xeon).", "r²SCAN relaxation of a reaction's end in our DFT code, 2 runs (270 atoms): 359 to 409 s each on 16 vCPUs (AMD EPYC, Intel Xeon).", "r²SCAN elastic band in our DFT code (270 atoms): 1,311 s on 16 vCPUs (Intel Xeon).", "HSE06 relaxation in our DFT code (270 atoms): 419 s on 16 vCPUs (AMD EPYC).", "HSE06 single point with a search for lower states in our DFT code (270 atoms): 41 s on one H200.", "HSE06 relaxation of a reaction's end in our DFT code (270 atoms): 642 s on 16 vCPUs (AMD EPYC 9755).", "HSE06 relaxation of a reaction's end in our DFT code (270 atoms): 22 s on one H100.", "HSE06 elastic band in our DFT code (270 atoms): 116 s on one H100.", "HSE06 single point with a search for lower states in our DFT code, 3 runs (270 atoms): 46 to 54 s each on one H100.", "HISS single point with a search for lower states in our DFT code, 3 runs (270 atoms): 65 to 97 s each on one H100.", "HISS single point with a search for lower states in our DFT code (270 atoms): 66 s on one H200.", "r²SCAN displacements of hydrogen in our DFT code, 3 runs (270 atoms): 197 to 515 s each on 16 vCPUs (AMD EPYC, Intel Xeon)."]}